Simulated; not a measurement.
{"formula": "Ba3Cu2Fe2O5Se2", "space_group": "I4/mmm", "property": "effective masses", "method": {"name": "r²SCAN without spin–orbit coupling or phonons, as the bare bands' conductivity masses, averaged over each edge's carriers at 300 K", "program": "The DFT code and BoltzTraP2 26.3.1"}, "notes": ["A carrier's mass is the harmonic mean over directions.", "The distance to the next band is the least at one k-point, among the states within 0.1 eV of the edge.", "The moments are held in their order, which a real crystal may have lost at 300 K. Another order, even of nearly the same energy, can halve or double a heavy mass.", "Values are capped at 50 mₑ. A heavier mass is only rough, and the interpolation's noise can make it far too light.", "The remaining notes are on the crystal's structure and ground state.", "r²SCAN can choose the wrong magnetic order, or give one to a crystal that really has none."], "caution": "Some of these results are doubtful; see the notes after them.", "values": {"electron_mass_mₑ": 19, "electron_masses_by_direction_mₑ": {"in the ab plane": 13, "along c": "over 50"}, "electron_density_of_states_mass_mₑ": 19, "effective_density_of_conduction_states_at_300_K_per_cm3": 2.1e+21, "distance_to_the_next_conduction_band_of_its_spin_eV": 0.0, "hole_mass_mₑ": 1.0, "hole_masses_by_direction_mₑ": {"in the ab plane": 0.69, "along c": "over 50"}, "hole_density_of_states_mass_mₑ": 3.0, "effective_density_of_valence_states_at_300_K_per_cm3": 1.3e+20, "distance_to_the_next_valence_band_of_its_spin_eV": 0.0}, "structure": {"cell": {"a": 4.025, "c": 28.463}, "sites": [["Ba", "2a", 0, 0, 0], ["Ba", "4e", 0, 0, 0.1387], ["Cu", "4d", 0, 0.5, 0.25], ["Fe", "4e", 0, 0, 0.434], ["O", "2b", 0, 0, 0.5], ["O", "8g", 0, 0.5, 0.076], ["Se", "4e", 0, 0, 0.3017]], "relaxed_in": "r²SCAN", "starting_structure": "a calculated one from the Open Quantum Materials Database"}, "ground_state": {"method": "r²SCAN", "program": "dft", "energy_above_hull_meV_per_atom": 9, "magnetic_order": "antiferromagnetic"}, "notes_on_the_results": {"notes": ["Electrons: 12.8 mₑ in the ab plane and 470 along c, with a harmonic mean of 18.9. Their density-of-states mass, with all bands and valleys, is 19.3 mₑ. Two bands of one spin meet at the edge, to within 5 meV.", "Holes: 0.69 mₑ in the ab plane and 690 along c, with a harmonic mean of 1.03. Their density-of-states mass, with all bands and valleys, is 2.99 mₑ. Two bands of one spin meet at the edge, to within 5 meV.", "HSE06 puts a band edge in another valley, so the masses may differ from these.", "The gap of these bands, 0.24 eV, is well under HSE06's, 1.49, but HSE06 can overstate the gaps of such compounds, so either may be the nearer.", "The real crystal may be a metal, without these band edges.", "The magnetic cell is twice as large as the crystal's primitive cell. That folds the bands, so the next band can be the same one, brought from another wavevector.", "The remaining notes are on the crystal's structure and ground state.", "Without a U, the gap in r²SCAN of a compound with moments on an open d shell can be several times too narrow."], "on_the_method": {"known_error": "We have no test on magnets or on bands as narrow as its electrons', whose masses depend strongly on the functional, and whose real carriers often hop as small polarons."}}, "run_times": {"this_property": ["r²SCAN single point with band energies, 7 runs (28 atoms, 80 k-points, spin-polarised): from 32 s (bands at 2 k-points) to 3.7 min (bands at 320 k-points) on 16 vCPUs (AMD EPYC), summing to 17 min.", "BoltzTraP2, band interpolation and Boltzmann transport (28 atoms, 18 bands, 643 irreducible k-points): 15 s on 4 vCPUs (AMD EPYC).", "Together these used 4.4 vCPU-hours."]}}